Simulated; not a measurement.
{"formula": "TbInO3", "space_group": "P6_3cm", "property": "the band gap in LAK, TASK, mTASK or HLE17, semilocal stand-ins for a hybrid", "method": {"name": "a meta-GGA made for gaps, starting from the crystal as relaxed in r²SCAN", "program": "VASP 6.6.1", "settings": {"functional": "LAK"}, "run_in": "LAK", "in_general": "Each meta-GGA is self-consistent on the ground state's structure and magnetic order, without spin–orbit coupling. Against measured gaps, our mean signed errors for s–p semiconductors and for insulators over 4.5 eV were: TASK +0.1 and −0.5 eV, mTASK +0.4 and +0.5, LAK −0.2 and −2.4, HLE17 −0.3 and −1.7, and r²SCAN −0.6 and −2.5. All were low for oxides with empty d shells, and TASK averaged −0.7 in oxides and fluorides. VASP gives the levels, and our own scripts find the band edges. Any check in GPAW calls Libxc through a wrapper of our own for LAK and HLE17, and makes some of its PAW files afresh.", "caveats": ["Our PAW files hold the 4f electrons of Tb in the core, as those of a trivalent ion, so its 4f moments and levels are left out unless a method treats that shell by name."]}, "structure": {"cell": {"a": 6.312, "c": 12.279}, "sites": [["Tb", "2a", 0, 0, 0], ["Tb", "4b", "1/3", "2/3", 0.0374], ["In", "6c", 0.3335, 0, 0.2712], ["O", "2a", 0, 0, 0.3027], ["O", "4b", "1/3", "2/3", 0.2429], ["O", "6c", 0.3053, 0, 0.1004], ["O", "6c", 0.3626, 0, 0.4402]], "relaxed_in": "r²SCAN", "starting_structure": "a measured one from the Crystallography Open Database"}, "values": {"band_gap_in_LAK_in_eV": 2.78, "excess_of_the_least_direct_gap_over_the_band_gap_in_LAK_in_eV": 0.17}, "notes_on_the_results": {"notes": ["Band gap in LAK, by VASP, on the structure that r²SCAN gave: 2.78 eV, indirect, from a point near k = (0.38, 0, 0) to Γ. The least direct gap is 2.95 eV, at Γ. Here k is in the reciprocal axes of the conventional cell.", "Band gap in r²SCAN itself, by our DFT code in the ground state: 2.59 eV, indirect, from a point near k = (0.38, 0, 0) to Γ."]}, "run_times": {"this_calculation": ["VASP, LAK ground state and band-edge search (30 atoms, 32 k-points): 19 min on 16 vCPUs (Intel Xeon)."]}}